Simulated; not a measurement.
{"formula": "YAlO3", "space_group": "Pnma", "property": "the electronic and static permittivities, Born charges and optical vibrations at Γ", "method": {"name": "the dielectric response, starting from the crystal as relaxed in r²SCAN+rVV10", "program": "our DFT code", "run_in": "r²SCAN+rVV10", "as_run": ["Our DFT code calculated the response to a field by perturbation theory in r²SCAN, and the vibrations at Γ from displacements in r²SCAN+rVV10, for the relaxed crystal."], "by_quantity": ["birefringence: r²SCAN, of the electrons alone, at long wavelengths; in size", "electronic permittivity: r²SCAN", "refractive index: r²SCAN, of the electrons alone, at long wavelengths"], "in_general": "Perturbation theory gives the electronic permittivity and, except in most magnets, the Born charges. Where it can't take the ground state's functional, another stands in. Harmonic vibrations give the ions' part. Against measurements, r²SCAN's electronic permittivity was typically 5% off (HSE06's 2%), at worst 31% high or 66% low, and the top frequency 3%. Across 120 crystals, r²SCAN's static permittivity was typically 4% off below 20, and 21% above. Our DFT code gives the electrons' response and force constants. A repeat uses VASP. Our own scripts take slopes where runs give only forces or Berry phases, impose symmetry and sum rules, find the modes, and apply Gonze and Lee's formulas."}, "notes": ["Our DFT code calculated the response to a field by perturbation theory in r²SCAN, and the vibrations at Γ from displacements in r²SCAN+rVV10, for the relaxed crystal."], "structure": {"cell": {"a": 5.31, "b": 7.362, "c": 5.171}, "sites": [["Y", "4c", 0.052, 0.25, 0.4882], ["Al", "4a", 0, 0, 0], ["O", "4c", 0.479, 0.25, 0.5834], ["O", "8d", 0.2068, 0.544, 0.7065]], "relaxed_in": "r²SCAN+rVV10", "starting_structure": "a calculated one from the Materials Project"}, "values": {"electronic_permittivity": "3.85 (in r²SCAN)", "static_permittivity": 16.4, "refractive_index": "1.961 (in r²SCAN)", "birefringence": "0.032 (in r²SCAN)", "lowest_optical_vibration_at_Γ_in_cm⁻¹": 132, "highest_vibration_at_Γ_without_the_longitudinal_shift_in_cm⁻¹": 745, "highest_vibration_at_Γ_with_the_longitudinal_shift_in_cm⁻¹": 772}, "notes_on_the_results": {"notes": ["Electronic permittivity ε∞, with the ions held: 3.85 along a, 3.78 along b and 3.91 along c, with a mean of 3.85. Well below the gap and above the vibrations, the mean gives a refractive index of 1.961, and the birefringence is 0.032.", "Born charges in e, as means over directions: Y +3.87, Al +2.96, O1 −2.28 (principal values −2.53, −2.33 and −1.99), O2 −2.27.", "Static permittivity, with the ions free and the cell held: 15.9 along a, 16.1 along b and 17.1 along c, with a mean of 16.4. Of the 12.5 that the ions add to the mean, 2.65 comes from the vibration at 238 cm⁻¹ (kinetic energy 45% O, 42% Y and 13% Al), 2.61 from that at 229 cm⁻¹ (53% O, 37% Y and 10% Al) and 2.16 from that at 254 cm⁻¹ (46% Y, 39% O and 15% Al). The lowest vibration that adds 0.1 or more is at 167 cm⁻¹ (83% Y and 12% Al), and adds 0.23. The polar vibrations' mean frequency, weighted by what each adds and taken over inverse squares, is 273 cm⁻¹.", "Optical vibrations at Γ, without the longitudinal shift, run from 132 to 745 cm⁻¹, and number 57. The lowest one's kinetic energy is 89% Y, and the highest one's 100% O. With the field that a long polar wave brings, the highest frequency in any direction is 772 cm⁻¹, and that vibration's kinetic energy is 63% O and 33% Al."]}, "run_times": {"this_calculation": ["Our DFT code, r²SCAN+rVV10 finite-difference Γ-point phonons with their ground state (20 atoms, 54 k-points): 37 s on 16 vCPUs (AMD EPYC).", "Our DFT code, r²SCAN DFPT permittivity and Born charges with their ground state (20 atoms, 54 k-points, 54-point k-mesh for the density and further k-points of its own for the field's response): 6 s on 16 vCPUs (AMD EPYC).", "Together these used 11 vCPU-minutes."]}}